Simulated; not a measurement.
{"title": "SiH₂Cl* → SiHCl* + H*, at the two atoms of one dimer (Si–SiH₂Cl and Si–Cl) on Si(001)-2×1, strained by +1.5% in its plane", "sort": "decomposition of an adsorbed fragment", "process": "epitaxy on Si from the vapour, or its doping, pretreatment or contamination", "equation": "SiH₂Cl* → SiHCl* + H*", "surface": "Si(001)-2×1, strained by +1.5% in its plane: rows of dimers, eight to a cell. It is clean but for the reacting site. The site is the two atoms of one dimer (Si and Si), of which the first bears SiH₂Cl and the second Cl. In the equation, * marks a group on the surface.", "series": [{"series": "decomposition of an adsorbed fragment, as the strain changes (reaction: SiH₂Cl* → SiHCl* + H*; crystal: Si; face: (001)-2×1; cover of the other sites: none; other atom's group: Cl; at the two atoms of one dimer (Si–SiH₂Cl and Si–Cl))", "what_changes": "the strain", "here": "strained by +1.5% in its plane"}, {"series": "decomposition of an adsorbed fragment, as the reaction changes (crystal: Si; face: (001)-2×1; cover of the other sites: none; other atom's group: Cl; strain: strained by +1.5% in its plane; at the two atoms of one dimer (Si–SiH₂Cl and Si–Cl))", "what_changes": "the reaction", "here": "SiH₂Cl* → SiHCl* + H*"}, {"series": "decomposition of an adsorbed fragment, as the crystal changes (reaction: SiH₂Cl* → SiHCl* + H*; face: (001)-2×1; cover of the other sites: none; site: the two atoms of one dimer; other atom's group: Cl; strain: strained by +1.5% in its plane)", "what_changes": "the crystal", "here": "Si, at the two atoms of one dimer (Si–SiH₂Cl and Si–Cl)"}], "method": {"slab": "The slab has 7 atomic layers, and was built, before its strain, at the bulk's r²SCAN+rVV10 lattice constants. Its lowest two layers are held, as is the underside's ending of H. The top's reconstruction and cover were chosen, and weren't tested against others. For this record DFT relaxed all but the 64 held atoms of the slab's 149 (Si₁₁₃H₃₄Cl₂), in a periodic cell of 15.61 by 15.61 Å at 90° (2.44 nm²) that is 25 Å high.", "dft": "Plane-wave PAW DFT in our DFT code, with a cutoff of 510 eV (around which the plane waves fade out), the single k-point (0.25, 0.25), Gaussian smearing of 0.02 eV and a dipole correction. Structures were converged on r²SCAN+rVV10's own forces, to 0.03 eV/Å unless a doubt says otherwise, by our optimiser, in which a learned potential only chooses the next point. Each energy is then a single point with a search for lower electronic states, magnetic ones included. The values in HSE06-D3(BJ), rev-vdW-DF2 and RPBE are such single points on r²SCAN+rVV10's structures, and not those methods' own minima or saddles. RPBE has no dispersion term, so can put a state that dispersion binds, as it does a large adsorbed molecule, far too high.", "search": "Paths were searched with the potential PET-MAD (PET-MAD-S 1.6, learned from r²SCAN without spin), with D3(BJ) added. From 13 choices of reacting atoms it relaxed 123 poses with the bonds half made, tried to climb from 19 of them to saddles, and drove the bonds from 26 other starts, and found 10 paths, repeats included. The choices were of these sorts: the group's H moves to a surface Si atom that is two bonds from its site, and its Si atom bonds to a surface Si atom that is bonded to its site; the group's H moves to a surface Si atom that is two bonds from its site, and its Si atom bonds to a surface Si atom that is two bonds from its site; the group's H moves to a surface Si atom that is two bonds from its site, and its Si atom bonds to a surface Si atom that is three or more bonds from its site; the group's H moves to a surface Si atom that is three or more bonds from its site, and its Si atom bonds to a surface Si atom that is bonded to its site; the group's H moves to a surface Si atom that is three or more bonds from its site, and its Si atom bonds to a surface Si atom that is two bonds from its site; the group's H moves to a surface Si atom that is three or more bonds from its site, and its Si atom bonds to a surface Si atom that is three or more bonds from its site. 4 of the lowest paths were then tried in DFT. The record gives one that runs downhill from the gas if there is one, and otherwise the lowest, preferring those without side reactions. Each saddle has a negative curvature in DFT, and was followed down on both sides. A lower path, or another reaction altogether, may exist.", "zero_point_terms": "They are harmonic, from the vibrations of 13 atoms at and around the reacting bonds, with all the others held. Each is for r²SCAN+rVV10's own states, and needn't suit a method whose value is between others.", "warnings": "The optimiser's points go through the program's interface for dynamics, which can warn of a trajectory's energy whenever the search jumps to an unrelated structure. A real change of electronic state at a given structure shows against its single point, and is then listed as a doubt."}, "known_errors": ["This sort of step missed our check against measurements. Against a barrier that we estimated from the measured lifetime of SiH₃ on Si(001) and an assumed prefactor, with zero-point terms added and the lowest of our mechanisms, r²SCAN+rVV10 was 0.34 eV too low (36% of its size). On the same structures the error was 0.34 eV (37%) in HSE06-D3(BJ), 0.53 eV (56%) in rev-vdW-DF2, 0.40 eV (43%) in RPBE.", "In 94 random steps of this kind, a second search with two to four times the tries found a path more than 0.1 eV lower, or one with no barrier, in 6, where barriers averaged 1.0 eV. Six slower ones hadn't ended, and neither search can find a mechanism that wasn't among its routes.", "On our structures, mostly of non-metals, VASP's single points repeated 133 of r²SCAN+rVV10's barriers to 0.008 eV on average (1% of their mean size), and 159 reaction energies to 0.012 eV (1%). A finer k-mesh moved such values by under 0.01 eV on average (under 1%), and by 0.17 eV at most.", "Energies are electronic ones, extrapolated to no smearing, with no zero-point, thermal or entropy terms and no spin–orbit coupling. They hold for this slab and coverage, and the slab's size wasn't varied for this case."], "doubts": ["Some of these results are doubtful; see the notes after them."], "reacting_bonds": {"site_and_mechanism": "the group's H moves to a surface Si atom that is two bonds from its site", "bonds_to_form": ["H148–Si15"], "bonds_to_break": ["Si146–H148"]}, "outcome": "One saddle was found on the path.", "values": [{"quantity": "barrier", "definition": "The energy of the saddle less that of the surface before the step. The path itself starts 0.18 eV above the latter, and no barrier between those two was calculated.", "eV": {"r²SCAN+rVV10": 0.96, "HSE06-D3(BJ)": 1.14, "rev-vdW-DF2": 1.22, "RPBE": 1.13}, "agreement": "The slab's 3 methods with dispersion span 0.26 eV, or 27% of r²SCAN+rVV10's value.", "zero_point_term_to_add_eV": {"r²SCAN+rVV10": -0.1}}, {"quantity": "reverse barrier", "definition": "The energy of the saddle less that of the path's end.", "eV": {"HSE06-D3(BJ)": 0.84, "rev-vdW-DF2": 0.76, "RPBE": 0.62}, "zero_point_term_to_add_eV": {"r²SCAN+rVV10": -0.06}}, {"quantity": "reaction energy"}, {"quantity": "reaction energy to the lowest product found"}], "notes": ["The search met a form of the surface 0.14 eV below the one that it began from, and energies count from the lower. A state that doesn't share that form may be too high by about as much.", "Where two minima follow each other on the path, the saddle between them wasn't located. They can differ in conformation or in bonding.", "HSE06-D3(BJ)'s values are less sure, since the program warned of the surface before the step, the saddle and the path's end (dispersion reference change)."], "states": {"about": "All of these are r²SCAN+rVV10's, unless a key names another method. An atom's number is its place in the cell, and a bonded neighbour is any atom within about 1.3 times the sum of the covalent radii, which at a saddle can be a mere contact. Energies count from the surface before the step, with any arriving gas far away. An imaginary wavenumber is from DFT's curvature along a direction that the optimiser's model gave, so its size is a lower limit. Stiff vibrations are the harmonic ones above 1300 cm⁻¹, of the atoms around the reacting bonds alone. Bader's charges are left out where their basins were doubtful, and on a slab with covalent bonds between like atoms, where their signs can mislead. Löwdin's are on another scale, and are too positive by the electrons that their orbitals miss, as their mean shows. Atoms' moments are Hirshfeld's. A slab's gap and edges are those of the whole thin slab at its k-points, surface states and underside included, so they aren't the material's own. Those points omit Γ, so they can overstate even the slab's gap, and serve only to compare states. The dipole is the whole cell's, and is positive where its positive end is on top.", "in_order": [{"state": "the surface before the step", "is": "a minimum", "energy_eV": 0.0, "lengths_Å": {"H148–Si15": 5.78, "Si146–H148": 1.48}, "stiff_vibrations_per_cm": [2222, 2236], "bonded_neighbours_Å": {"Si8": "Si7 2.31, Si20 2.34, Si24 2.35", "Si15": "Si16 2.31, Si31 2.38, Si27 2.39", "Si146": "H148 1.48, H149 1.48, Cl147 2.08, Si11 2.33", "H148": "Si146 1.48"}, "loewdin_charges_e": {"Si8": 0.22, "Si15": -0.12, "Si146": 0.64, "H148": -0.06, "mean of all atoms": 0.04}, "gap_eV": {"r²SCAN+rVV10": 0.53, "HSE06-D3(BJ)": 0.9}, "band_edges_from_the_vacuum_eV": {"r²SCAN+rVV10": {"highest_filled": -5.32, "lowest_empty": -4.79}, "HSE06-D3(BJ)": {"highest_filled": -5.49, "lowest_empty": -4.59}}, "dipole_e_Å": -0.36}, {"state": "the path's start", "is": "a minimum", "energy_eV": 0.18, "lengths_Å": {"H148–Si15": 4.16, "Si146–H148": 1.48}}, {"state": "the saddle", "is": "a saddle", "energy_eV": 0.96, "lengths_Å": {"H148–Si15": 1.62, "Si146–H148": 2.0}, "angles_deg": {"Si146–H148–Si15": 130}, "imaginary_wavenumber_per_cm": 755, "stiff_vibrations_per_cm": [1372, 2149], "bonded_neighbours_Å": {"Si8": "Si7 2.30, Si24 2.34, Si20 2.35", "Si15": "H148 1.62, Si27 2.36, Si16 2.38, Si31 2.39", "Si146": "H149 1.49, Cl147 2.06, Si11 2.33", "H148": "Si15 1.62"}, "loewdin_charges_e": {"Si8": 0.04, "Si15": 0.13, "Si146": 0.54, "H148": -0.06, "mean of all atoms": 0.04}, "moments_muB": {"cell": 0.0, "Si16": -0.57, "Si8": 0.45, "Si7": -0.44, "Si146": 0.35}, "gap_eV": {"r²SCAN+rVV10": 0.2, "HSE06-D3(BJ)": 0.51}, "dipole_e_Å": -0.39}, {"state": "intermediate 1", "is": "a minimum", "energy_eV": 0.51, "lengths_Å": {"H148–Si15": 1.49, "Si146–H148": 4.09}}, {"state": "the path's end", "is": "a minimum", "energy_eV": 0.21, "lengths_Å": {"H148–Si15": 1.49, "Si146–H148": 4.72}, "stiff_vibrations_per_cm": [1970, 2165], "bonded_neighbours_Å": {"Si8": "Si24 2.35, Si20 2.35, Si7 2.39", "Si15": "H148 1.49, Si31 2.38, Si27 2.38, Si16 2.41", "Si146": "H149 1.53, Si11 2.42, Cl147 2.47", "H148": "Si15 1.49"}, "loewdin_charges_e": {"Si8": 0.04, "Si15": 0.17, "Si146": 0.12, "H148": -0.04, "mean of all atoms": 0.04}, "moments_muB": {"cell": -2.0, "Si16": -0.58, "Si8": -0.56, "Si3": -0.46, "Si4": 0.39}, "gap_eV": {"r²SCAN+rVV10": 0.51, "HSE06-D3(BJ)": 0.88}, "dipole_e_Å": -0.42, "other_bonds_since_the_reactants": "Si7–Cl147 formed"}]}, "structures": {"about": "Positions in Å of the reacting groups and the atoms that hold them, with the vacuum along +z. The slab is periodic in its plane, so two bonded atoms may be printed a cell apart. The minima and saddles are r²SCAN+rVV10's.", "the path's start": "Si7 8.63 3.92 14.78; Si8 10.93 3.89 14.75; Si11 8.55 7.80 14.89; Si15 8.62 11.68 14.77; Si16 10.93 11.72 14.73; Si20 11.59 1.87 13.73; Si24 11.60 5.86 13.67; Si27 7.92 9.73 13.67; Si31 7.90 13.63 13.69; Si146 7.74 7.86 17.08; Cl147 8.12 6.05 17.99; H148 8.39 8.93 17.87; H149 6.27 8.07 17.07", "the saddle": "Si7 8.61 3.92 14.79; Si8 10.91 3.90 14.73; Si11 8.57 7.89 14.87; Si15 8.59 11.59 14.86; Si16 10.97 11.68 14.81; Si20 11.58 1.88 13.73; Si24 11.60 5.88 13.69; Si27 7.96 9.74 13.53; Si31 7.89 13.58 13.75; Si146 7.74 9.03 16.73; Cl147 8.00 8.30 18.64; H148 8.18 10.93 16.28; H149 6.29 9.32 16.54", "the path's end": "Si7 8.57 4.02 14.75; Si8 10.96 3.95 14.83; Si11 8.51 7.71 14.95; Si15 8.52 11.66 14.91; Si16 10.92 11.67 14.86; Si20 11.61 1.99 13.71; Si24 11.61 5.87 13.64; Si27 7.91 9.69 13.73; Si31 7.90 13.61 13.71; Si146 7.48 7.05 17.03; Cl147 7.88 4.62 16.76; H148 8.02 11.68 16.32; H149 6.18 6.92 16.24"}, "notes_on_the_results": {"doubts": ["In at least one state a bare dimer is flat, with opposed spins, where the clean face's are buckled. ", "The program warned of the lowest product in HSE06-D3(BJ) (dispersion reference change).", "The total spin changes between intermediate 1 and the path's end. The crossing between the spin states wasn't calculated, and may lie higher or slow the step.", "DFT gives the path's end an imaginary vibration, of 249i cm⁻¹, so it may be no true minimum.", "The program warned of the electronic state or energy of the path's end (changed order)."]}, "run_times": ["relaxations with the learned potential PET-MAD and D3(BJ) (149 atoms): 62 s on 8 vCPUs (Intel Xeon).", "r²SCAN+rVV10 relaxation in our DFT code, with the learned potential PET-MAD choosing the steps, 21 runs (149 atoms): 92 to 1,984 s each on 16 vCPUs (AMD EPYC, Intel Xeon).", "r²SCAN+rVV10 single point in our DFT code, with a search for lower electronic states, 34 runs (149 atoms): 163 to 1,075 s each on 16 vCPUs (AMD EPYC, AMD EPYC 9755, Intel Xeon, Intel Xeon 6975P-C).", "search for the step's paths with the learned potential PET-MAD and D3(BJ) (149 atoms): 9,725 s on 16 vCPUs (AMD EPYC).", "r²SCAN+rVV10 search for saddles and their ends in our DFT code, with the learned potential PET-MAD choosing the steps, 3 runs (149 atoms): 7,346 to 37,847 s each on 16 vCPUs (Intel Xeon).", "rev-vdW-DF2 single point in our DFT code, with a search for lower electronic states, 3 runs (149 atoms): 132 to 771 s each on 16 vCPUs (Intel Xeon).", "RPBE single point in our DFT code, with a search for lower electronic states, 3 runs (149 atoms): 82 to 347 s each on 16 vCPUs (AMD EPYC, Intel Xeon).", "HSE06-D3(BJ) single point in our DFT code, with a search for lower electronic states, 3 runs (149 atoms): 24 to 33 s each on one H100.", "rev-vdW-DF2 single points on 3 structures in our DFT code, with a search for lower electronic states (149 atoms): 1,377 s on 16 vCPUs (AMD EPYC).", "RPBE single points on 3 structures in our DFT code, with a search for lower electronic states (149 atoms): 893 s on 16 vCPUs (AMD EPYC).", "HSE06-D3(BJ) single points on 3 structures in our DFT code, with a search for lower electronic states (149 atoms): 88 s on one H100.", "r²SCAN+rVV10 force constants by finite differences in our DFT code, 5 runs (149 atoms): 2,220 to 8,068 s each on 16 vCPUs (AMD EPYC, Intel Xeon, Intel Xeon 6975P-C).", "search for the lowest product with the learned potential PET-MAD and D3(BJ) (149 atoms): 394 s on 16 vCPUs (AMD EPYC)."]}